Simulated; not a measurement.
{"formula": "GeS", "space_group": "P4_2/mnm", "property": "electric field gradients and quadrupole couplings", "method": {"name": "r²SCAN", "program": "dft", "known_error": "In our tests on 74 crystals, 83 quadrupole couplings of various elements lay typically 10% from the measured ones, and within 25% four times in five, though small ones can be far off."}, "notes": ["The gradients are for atoms at rest. Vzz is the tensor's principal value of largest size. A coupling is the size of eQVzz/h, for the isotope's tabulated quadrupole moment Q (Stone, IAEA, INDC(NDS)-0833, 2021)."], "caution": "Some of these results are doubtful; see the notes after them.", "structure": {"cell": {"a": 5.537, "c": 5.445}, "sites": [["Ge", "4f", 0.2204, 0.2204, 0], ["S", "4g", 0.2288, 0.7712, 0]], "relaxed_in": "r²SCAN", "starting_structure": "a calculated one from the Alexandria database"}, "values": {"sites": {"Ge": {"Vzz_1e21_V_per_m2": -3.74, "asymmetry": 0.95, "isotope": "73Ge", "quadrupole_coupling_size_MHz": 17.7, "highest_NQR_line_MHz": 2.72}, "S": {"Vzz_1e21_V_per_m2": 0.91, "asymmetry": 0.79, "Vzz_axis": "at right angles to c", "isotope": "33S", "quadrupole_coupling_size_MHz": 1.53, "highest_NQR_line_MHz": 0.841}}}, "ground_state": {"method": "r²SCAN", "program": "dft", "energy_above_hull_meV_per_atom": 146, "magnetic_order": "none"}, "notes_on_the_results": {"notes": ["By Löwdin's projections, S's p orbital along the axis of Vzz holds 1.48 electrons, and the two across it 1.49 each on average. These counts move charge from anions to cations, so they compare only between sites with like neighbours, and to about 0.03 electron. In our tests an imbalance of under 0.2 electron followed the gradient poorly.", "Where the asymmetry is near 1, Vzz's sign and axis say little.", "The remaining notes are on the crystal's structure and ground state.", "Another structure of this formula, a measured one (COD 2107064) in space group Pnma, whose strongest bonds, judged by their lengths, form layers, lies 101 meV per atom below the crystal.", "In r²SCAN, a gap as narrow as this crystal's is often half the real one, or less."]}, "run_times": {"this_property": ["r²SCAN single point with electric field gradients (8 atoms, 250 k-points): 6 s on 4 vCPUs (AMD EPYC).", "r²SCAN single point (8 atoms, 250 k-points): 7 s on 4 vCPUs (AMD EPYC).", "Together these used 52 vCPU-seconds."]}}